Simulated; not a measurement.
{"material": "amorphous Ta₀.₉Ti₀.₁O₂.₄₅ on GaN", "family": "amorphous insulators on GaN and silicon carbide", "design": {"channel": "GaN", "host": "Ta", "guest": "Ti", "share": 0.1, "nitrogen": 0}, "what": "one periodic stack of amorphous Ta₀.₉Ti₀.₁O₂.₄₅ and GaN(0001), with two interfaces", "formula": "Ga120Ta26Ti3H18N120O80", "method": "Quenched from the melt with the learned potential PET-MAD, and partly relaxed in r²SCAN with the channel's inner planes held. The barriers use this stack's line-up, HSE06 edges for the channel, and dielectric-dependent PBE0 edges for the vibrating glass. The channel is two mirrored halves, whose backs are capped with hydrogen and face each other across a gap.", "check_against_measurements": {"summary": "Barriers for holes were compared with 18 photoemission values from three groups, mostly of simple oxides on GaN. A change of insulator within one group's values was 0.63 eV off, against 1.03 eV for predicting no change, but among the metal oxides alone it was hardly better than predicting no change. Barriers for electrons failed the same check (1.6 eV off, no better than no change), and oxynitrides, the interface's own dipole and the other properties are unchecked.", "properties": {"barrier for holes": {"bar": "missed, with an error in a change of 0.63 eV, where 0.5 was allowed and predicting no change gives 1.03", "least_change_taken_as_resolved": "0.65 eV"}}, "failed": {"barrier for electrons": "an error in a change of 1.63 eV, against a bar of 0.50 and 1.60 for predicting no change"}}, "known_limit": "Against 12 measured cases on GaN and SiC, ten of this method's conduction edges were within about 0.8 eV, as often high as low. MgO's was about 3 eV too low, and that of an oxide of Al and Ti 1.5 eV too high. So a change in the barrier for electrons between insulators was no better than predicting none.", "caveats": ["By our own rule, a cell is partly crystallised if its cations' strongest Bragg peak is over half a perfect crystal's. Glassy ones have 0.15 to 0.4 of it, and some lie between.", "The hybrid's gaps of these glasses can miss those of real films by about 2 eV either way. Silica's is 9.9 eV against a measured 8.9 (Afanas'ev and Stesmans, 2000), and MgO's barriers on GaN are 2.3 eV for holes and 0.1 for electrons, against a measured 1.2 and 2.8 (Supardan and colleagues, 2019)."], "against_photoemission": "This very pair wasn't compared. In the check's Ta₂O₅ on GaN, the insulator's conduction edge over the channel's valence edge is 0.78 eV above one group's measured value, and the barrier for holes is 0.44 eV above one group's measured value. This design may miss by another amount.", "quench_ps": 13.8, "partly_crystallised": false, "strongest_bragg_peak_of_the_cations": 0.275, "barriers_ev": {"electrons": 1.139, "holes": 1.19}, "r2scan_gap_at_one_k_point_ev": 2.399, "largest_force_left_ev_angstrom": 0.054, "structure_from_learned_potential": {"lattice_angstrom": [[9.567, 5.524, 0.0], [-9.567, 5.524, 0.0], [0.0, 0.0, 45.247]], "sites_fractional": [["Ga", 0.9938, 0.4999, 0.6212], ["Ga", 0.1681, 0.8344, 0.6211], ["Ga", 0.0013, 0.0024, 0.6222], ["Ga", 0.1678, 0.3339, 0.6173], ["Ga", 0.3312, 0.6699, 0.6204], ["Ga", 0.3318, 0.1684, 0.6195], ["Ga", 0.4946, 0.5032, 0.6189], ["Ga", 0.6647, 0.8372, 0.6196], ["Ga", 0.4991, 0.0027, 0.6197], ["Ga", 0.6639, 0.3387, 0.6203], ["Ga", 0.8273, 0.6685, 0.6203], ["Ga", 0.8347, 0.1702, 0.6185], ["N", 0.1616, 0.6644, 0.6067], ["N", 0.333, 0.0017, 0.6058], ["N", 0.1651, 0.1639, 0.605], ["N", 0.3303, 0.5045, 0.6049], ["N", 0.4975, 0.8364, 0.6057], ["N", 0.4974, 0.3365, 0.6058], ["N", 0.6624, 0.671, 0.6053], ["N", 0.8357, 0.0023, 0.6063], ["N", 0.6663, 0.1717, 0.6061], ["N", 0.8301, 0.5029, 0.606], ["N", 0.9994, 0.8343, 0.608], ["N", 0.0004, 0.337, 0.6061], ["Ga", 0.1659, 0.6661, 0.5633], ["Ga", 0.3332, 1.0, 0.5628], ["Ga", 0.1662, 0.1653, 0.5624], ["Ga", 0.3334, 0.5012, 0.5623], ["Ga", 0.4996, 0.8336, 0.5627], ["Ga", 0.4997, 0.3337, 0.5627], ["Ga", 0.6663, 0.6674, 0.5625], ["Ga", 0.8343, 0.9999, 0.5629], ["Ga", 0.6663, 0.1674, 0.5628], ["Ga", 0.833, 0.5004, 0.5629], ["Ga", 0.0002, 0.8337, 0.5638], ["Ga", 0.0001, 0.3344, 0.5626], ["N", 0.0, 0.5, 0.5486], ["N", 0.1667, 0.8333, 0.5486], ["N", 0.0, 0.0, 0.5486], ["N", 0.1667, 0.3333, 0.5486], ["N", 0.3333, 0.6667, 0.5486], ["N", 0.3333, 0.1667, 0.5486], ["N", 0.5, 0.5, 0.5486], ["N", 0.6667, 0.8333, 0.5486], ["N", 0.5, 0.0, 0.5486], ["N", 0.6667, 0.3333, 0.5486], ["N", 0.8333, 0.6667, 0.5486], ["N", 0.8333, 0.1667, 0.5486], ["Ga", 0.0, 0.5, 0.5053], ["Ga", 0.1667, 0.8333, 0.5053], ["Ga", 0.0, 0.0, 0.5053], ["Ga", 0.1667, 0.3333, 0.5053], ["Ga", 0.3333, 0.6667, 0.5053], ["Ga", 0.3333, 0.1667, 0.5053], ["Ga", 0.5, 0.5, 0.5053], ["Ga", 0.6667, 0.8333, 0.5053], ["Ga", 0.5, 0.0, 0.5053], ["Ga", 0.6667, 0.3333, 0.5053], ["Ga", 0.8333, 0.6667, 0.5053], ["Ga", 0.8333, 0.1667, 0.5053], ["N", 0.1667, 0.6667, 0.4912], ["N", 0.3333, 1.0, 0.4912], ["N", 0.1667, 0.1667, 0.4912], ["N", 0.3333, 0.5, 0.4912], ["N", 0.5, 0.8333, 0.4912], ["N", 0.5, 0.3333, 0.4912], ["N", 0.6667, 0.6667, 0.4912], ["N", 0.8333, 1.0, 0.4912], ["N", 0.6667, 0.1667, 0.4912], ["N", 0.8333, 0.5, 0.4912], ["N", 0.0, 0.8333, 0.4912], ["N", 1.0, 0.3333, 0.4912], ["Ga", 0.1667, 0.6667, 0.4479], ["Ga", 0.3333, 1.0, 0.4479], ["Ga", 0.1667, 0.1667, 0.4479], ["Ga", 0.3333, 0.5, 0.4479], ["Ga", 0.5, 0.8333, 0.4479], ["Ga", 0.5, 0.3333, 0.4479], ["Ga", 0.6667, 0.6667, 0.4479], ["Ga", 0.8333, 1.0, 0.4479], ["Ga", 0.6667, 0.1667, 0.4479], ["Ga", 0.8333, 0.5, 0.4479], ["Ga", 0.0, 0.8333, 0.4479], ["Ga", 1.0, 0.3333, 0.4479], ["N", 0.0, 0.5, 0.4338], ["N", 0.1667, 0.8333, 0.4338], ["N", 0.0, 0.0, 0.4338], ["N", 0.1667, 0.3333, 0.4338], ["N", 0.3333, 0.6667, 0.4338], ["N", 0.3333, 0.1667, 0.4338], ["N", 0.5, 0.5, 0.4338], ["N", 0.6667, 0.8333, 0.4338], ["N", 0.5, 0.0, 0.4338], ["N", 0.6667, 0.3333, 0.4338], ["N", 0.8333, 0.6667, 0.4338], ["N", 0.8333, 0.1667, 0.4338], ["Ga", 0.0, 0.5, 0.3905], ["Ga", 0.1667, 0.8333, 0.3905], ["Ga", 0.0, 0.0, 0.3905], ["Ga", 0.1667, 0.3333, 0.3905], ["Ga", 0.3333, 0.6667, 0.3905], ["Ga", 0.3333, 0.1667, 0.3905], ["Ga", 0.5, 0.5, 0.3905], ["Ga", 0.6667, 0.8333, 0.3905], ["Ga", 0.5, 0.0, 0.3905], ["Ga", 0.6667, 0.3333, 0.3905], ["Ga", 0.8333, 0.6667, 0.3905], ["Ga", 0.8333, 0.1667, 0.3905], ["N", 0.1667, 0.6667, 0.3764], ["N", 0.3333, 1.0, 0.3764], ["N", 0.1667, 0.1667, 0.3764], ["N", 0.3333, 0.5, 0.3764], ["N", 0.5, 0.8333, 0.3764], ["N", 0.5, 0.3333, 0.3764], ["N", 0.6667, 0.6667, 0.3764], ["N", 0.8333, 1.0, 0.3764], ["N", 0.6667, 0.1667, 0.3764], ["N", 0.8333, 0.5, 0.3764], ["N", 0.0, 0.8333, 0.3764], ["N", 1.0, 0.3333, 0.3764], ["H", 0.3333, 1.0, 0.3538], ["H", 0.1667, 0.1667, 0.3538], ["H", 0.3333, 0.5, 0.3538], ["H", 0.5, 0.8333, 0.3538], ["H", 0.6667, 0.6667, 0.3538], ["H", 0.6667, 0.1667, 0.3538], ["H", 0.8333, 0.5, 0.3538], ["H", 0.0, 0.8333, 0.3538], ["H", 1.0, 0.3333, 0.3538], ["Ga", 0.0035, 0.5024, 0.0025], ["Ga", 0.1582, 0.8301, 0.9963], ["Ga", 0.0021, 0.0042, 0.0013], ["Ga", 0.1654, 0.3308, 0.0035], ["Ga", 0.3276, 0.6581, 0.9989], ["Ga", 0.3326, 0.1665, 0.0003], ["Ga", 0.5011, 0.5016, 0.0004], ["Ga", 0.6664, 0.8313, 0.0009], ["Ga", 0.4996, 0.005, 0.998], ["Ga", 0.6751, 0.3323, 0.9975], ["Ga", 0.8447, 0.6743, 0.0015], ["Ga", 0.831, 0.1634, 0.9989], ["N", 0.1691, 0.6711, 0.0139], ["N", 0.3324, 0.9994, 0.0137], ["N", 0.1687, 0.1671, 0.0157], ["N", 0.3335, 0.4979, 0.0156], ["N", 0.4962, 0.8318, 0.0113], ["N", 0.5063, 0.3344, 0.0116], ["N", 0.6714, 0.6668, 0.0143], ["N", 0.8323, 0.9999, 0.0144], ["N", 0.6675, 0.166, 0.0138], ["N", 0.8332, 0.4994, 0.0144], ["N", 0.0057, 0.8441, 0.0161], ["N", 0.9958, 0.3306, 0.0147], ["Ga", 0.1677, 0.6688, 0.057], ["Ga", 0.3328, 0.9993, 0.0564], ["Ga", 0.1671, 0.1659, 0.0581], ["Ga", 0.3337, 0.5003, 0.058], ["Ga", 0.4989, 0.8336, 0.0562], ["Ga", 0.5014, 0.3333, 0.0563], ["Ga", 0.6678, 0.6667, 0.0574], ["Ga", 0.8336, 0.0004, 0.0573], ["Ga", 0.6667, 0.1666, 0.0568], ["Ga", 0.8324, 0.4992, 0.0574], ["Ga", 0.002, 0.8352, 0.058], ["Ga", 0.9985, 0.3323, 0.0577], ["N", 0.0, 0.5, 0.0715], ["N", 0.1667, 0.8333, 0.0715], ["N", 0.0, 0.0, 0.0715], ["N", 0.1667, 0.3333, 0.0715], ["N", 0.3333, 0.6667, 0.0715], ["N", 0.3333, 0.1667, 0.0715], ["N", 0.5, 0.5, 0.0715], ["N", 0.6667, 0.8333, 0.0715], ["N", 0.5, 0.0, 0.0715], ["N", 0.6667, 0.3333, 0.0715], ["N", 0.8333, 0.6667, 0.0715], ["N", 0.8333, 0.1667, 0.0715], ["Ga", 0.0, 0.5, 0.1148], ["Ga", 0.1667, 0.8333, 0.1148], ["Ga", 0.0, 0.0, 0.1148], ["Ga", 0.1667, 0.3333, 0.1148], ["Ga", 0.3333, 0.6667, 0.1148], ["Ga", 0.3333, 0.1667, 0.1148], ["Ga", 0.5, 0.5, 0.1148], ["Ga", 0.6667, 0.8333, 0.1148], ["Ga", 0.5, 0.0, 0.1148], ["Ga", 0.6667, 0.3333, 0.1148], ["Ga", 0.8333, 0.6667, 0.1148], ["Ga", 0.8333, 0.1667, 0.1148], ["N", 0.1667, 0.6667, 0.1289], ["N", 0.3333, 1.0, 0.1289], ["N", 0.1667, 0.1667, 0.1289], ["N", 0.3333, 0.5, 0.1289], ["N", 0.5, 0.8333, 0.1289], ["N", 0.5, 0.3333, 0.1289], ["N", 0.6667, 0.6667, 0.1289], ["N", 0.8333, 1.0, 0.1289], ["N", 0.6667, 0.1667, 0.1289], ["N", 0.8333, 0.5, 0.1289], ["N", 0.0, 0.8333, 0.1289], ["N", 1.0, 0.3333, 0.1289], ["Ga", 0.1667, 0.6667, 0.1722], ["Ga", 0.3333, 1.0, 0.1722], ["Ga", 0.1667, 0.1667, 0.1722], ["Ga", 0.3333, 0.5, 0.1722], ["Ga", 0.5, 0.8333, 0.1722], ["Ga", 0.5, 0.3333, 0.1722], ["Ga", 0.6667, 0.6667, 0.1722], ["Ga", 0.8333, 1.0, 0.1722], ["Ga", 0.6667, 0.1667, 0.1722], ["Ga", 0.8333, 0.5, 0.1722], ["Ga", 0.0, 0.8333, 0.1722], ["Ga", 1.0, 0.3333, 0.1722], ["N", 0.0, 0.5, 0.1863], ["N", 0.1667, 0.8333, 0.1863], ["N", 0.0, 0.0, 0.1863], ["N", 0.1667, 0.3333, 0.1863], ["N", 0.3333, 0.6667, 0.1863], ["N", 0.3333, 0.1667, 0.1863], ["N", 0.5, 0.5, 0.1863], ["N", 0.6667, 0.8333, 0.1863], ["N", 0.5, 0.0, 0.1863], ["N", 0.6667, 0.3333, 0.1863], ["N", 0.8333, 0.6667, 0.1863], ["N", 0.8333, 0.1667, 0.1863], ["Ga", 0.0, 0.5, 0.2296], ["Ga", 0.1667, 0.8333, 0.2296], ["Ga", 0.0, 0.0, 0.2296], ["Ga", 0.1667, 0.3333, 0.2296], ["Ga", 0.3333, 0.6667, 0.2296], ["Ga", 0.3333, 0.1667, 0.2296], ["Ga", 0.5, 0.5, 0.2296], ["Ga", 0.6667, 0.8333, 0.2296], ["Ga", 0.5, 0.0, 0.2296], ["Ga", 0.6667, 0.3333, 0.2296], ["Ga", 0.8333, 0.6667, 0.2296], ["Ga", 0.8333, 0.1667, 0.2296], ["N", 0.1667, 0.6667, 0.2437], ["N", 0.3333, 1.0, 0.2437], ["N", 0.1667, 0.1667, 0.2437], ["N", 0.3333, 0.5, 0.2437], ["N", 0.5, 0.8333, 0.2437], ["N", 0.5, 0.3333, 0.2437], ["N", 0.6667, 0.6667, 0.2437], ["N", 0.8333, 1.0, 0.2437], ["N", 0.6667, 0.1667, 0.2437], ["N", 0.8333, 0.5, 0.2437], ["N", 0.0, 0.8333, 0.2437], ["N", 1.0, 0.3333, 0.2437], ["H", 0.3333, 1.0, 0.2663], ["H", 0.1667, 0.1667, 0.2663], ["H", 0.3333, 0.5, 0.2663], ["H", 0.5, 0.8333, 0.2663], ["H", 0.6667, 0.6667, 0.2663], ["H", 0.6667, 0.1667, 0.2663], ["H", 0.8333, 0.5, 0.2663], ["H", 0.0, 0.8333, 0.2663], ["H", 1.0, 0.3333, 0.2663], ["O", 0.4942, 0.6996, 0.9076], ["O", 0.7469, 0.2194, 0.8802], ["O", 0.3879, 0.5053, 0.7478], ["Ta", 0.7652, 0.7733, 0.831], ["Ti", 0.2943, 0.821, 0.6916], ["Ti", 0.4069, 0.6017, 0.689], ["O", 0.7525, 0.9061, 0.8568], ["O", 0.5748, 0.6344, 0.8388], ["Ta", 0.811, 0.1012, 0.8625], ["Ta", 0.6103, 0.6416, 0.9318], ["O", 0.8374, 0.1098, 0.7724], ["O", 0.7736, 0.1308, 0.8243], ["O", 0.9724, 0.7049, 0.9701], ["O", 0.569, 0.4935, 0.9027], ["O", 0.4795, 0.509, 0.6595], ["O", 0.7671, 0.6346, 0.8018], ["O", 0.9913, 0.0885, 0.9088], ["O", 0.3466, 0.686, 0.6613], ["O", 0.2455, 0.0856, 0.9093], ["Ta", 0.7819, 0.9332, 0.7548], ["Ta", 0.1846, 0.5747, 0.8249], ["O", 0.1295, 0.9121, 0.7669], ["O", 0.379, 0.0086, 0.7076], ["Ta", 0.9644, 0.2023, 0.805], ["Ta", 0.399, 0.6889, 0.7593], ["Ta", 0.6853, 0.0297, 0.6813], ["O", 0.2376, 0.8904, 0.9583], ["O", 0.1903, 0.5815, 0.9053], ["O", 0.9519, 0.61, 0.7608], ["O", 0.0152, 0.5, 0.9609], ["O", 0.7333, 0.5825, 0.9504], ["O", 0.9934, 0.1863, 0.849], ["Ta", 0.9021, 0.5876, 0.8714], ["Ta", 0.3551, 0.733, 0.8934], ["Ta", 0.4192, 0.453, 0.8336], ["O", 0.6467, 0.3466, 0.662], ["O", 0.3366, 0.1815, 0.769], ["O", 0.5191, 0.022, 0.6617], ["Ta", 0.1255, 0.1843, 0.6862], ["Ta", 0.1616, 0.1703, 0.9312], ["O", 0.726, 0.0298, 0.9089], ["O", 0.745, 0.3446, 0.9575], ["O", 0.4901, 0.3283, 0.7102], ["O", 0.7776, 0.6545, 0.6593], ["O", 0.9469, 0.4748, 0.6612], ["O", 0.0398, 0.396, 0.8087], ["O", 0.5875, 0.803, 0.7656], ["O", 0.341, 0.6195, 0.7989], ["O", 0.7857, 0.7543, 0.7465], ["Ta", 0.7812, 0.6014, 0.7627], ["O", 0.7174, 0.9757, 0.7187], ["O", 0.6138, 0.4261, 0.7597], ["O", 0.2064, 0.8339, 0.6604], ["O", 0.1285, 0.2944, 0.9634], ["O", 0.4864, 0.5382, 0.9614], ["O", 0.6833, 0.8203, 0.9602], ["Ta", 0.1009, 0.3932, 0.7327], ["O", 0.0346, 0.5599, 0.8543], ["O", 0.7828, 0.8026, 0.9136], ["O", 0.1557, 0.7512, 0.7179], ["O", 0.9714, 0.0049, 0.74], ["O", 0.7257, 0.4524, 0.8537], ["O", 0.0771, 0.1107, 0.8008], ["O", 0.229, 0.2024, 0.7233], ["Ta", 0.7475, 0.216, 0.9249], ["O", 0.8008, 0.1185, 0.9582], ["O", 0.7732, 0.5157, 0.7096], ["O", 0.5429, 0.2033, 0.9109], ["Ti", 0.6403, 0.542, 0.6831], ["O", 0.0225, 0.0234, 0.6634], ["O", 0.7829, 0.4435, 0.9051], ["O", 0.3455, 0.1625, 0.6605], ["O", 0.3726, 0.9017, 0.906], ["O", 0.4429, 0.3205, 0.8568], ["Ta", 0.4254, 0.3564, 0.7505], ["O", 0.4156, 0.4044, 0.7958], ["O", 0.8284, 0.1703, 0.6597], ["O", 0.3469, 0.8288, 0.7643], ["O", 0.4027, 0.7369, 0.7145], ["O", 0.3257, 0.7212, 0.8535], ["O", 0.0013, 0.2205, 0.7049], ["O", 0.2599, 0.4533, 0.8447], ["Ta", 0.1353, 0.0877, 0.763], ["O", 0.2395, 0.4559, 0.7027], ["O", 0.9891, 0.6714, 0.909], ["O", 0.1442, 0.6912, 0.8025], ["O", 0.2767, 0.5873, 0.9607], ["Ta", 0.5902, 0.3558, 0.8842], ["O", 0.6704, 0.1998, 0.7016], ["O", 0.9996, 0.0154, 0.9596], ["Ta", 0.1408, 0.4454, 0.9372], ["Ta", 0.4803, 0.1768, 0.6879], ["O", 0.8952, 0.7408, 0.854], ["O", 0.9424, 0.3265, 0.9209], ["Ta", 0.8888, 0.5568, 0.942], ["O", 0.1011, 0.2803, 0.7637], ["O", 0.1913, 0.3129, 0.6564], ["O", 0.9339, 0.3964, 0.7236], ["O", 0.5208, 0.0673, 0.9581], ["O", 0.176, 0.5692, 0.7516], ["O", 0.6625, 0.8785, 0.6595], ["O", 0.8146, 0.8906, 0.7989], ["Ta", 0.3599, 0.0315, 0.9341], ["Ta", 0.1494, 0.753, 0.761], ["O", 0.5799, 0.6337, 0.7052], ["Ta", 0.8311, 0.9687, 0.9335], ["Ta", 0.821, 0.3938, 0.6923], ["O", 0.3111, 0.167, 0.9594], ["O", 0.2245, 0.3485, 0.9144]]}, "structure_after_r2scan": {"lattice_angstrom": [[9.567, 5.524, 0.0], [-9.567, 5.524, 0.0], [0.0, 0.0, 45.247]], "sites_fractional": [["Ga", 0.9946, 0.4976, 0.6209], ["Ga", 0.1689, 0.832, 0.621], ["Ga", 0.0026, 0.9997, 0.6211], ["Ga", 0.1686, 0.3313, 0.6173], ["Ga", 0.3318, 0.6671, 0.6205], ["Ga", 0.3326, 0.1663, 0.62], ["Ga", 0.4961, 0.5005, 0.619], ["Ga", 0.6655, 0.8353, 0.6196], ["Ga", 0.4997, 0.9998, 0.62], ["Ga", 0.6645, 0.335, 0.6202], ["Ga", 0.8285, 0.6657, 0.62], ["Ga", 0.8352, 0.1679, 0.6193], ["N", 0.1627, 0.6622, 0.6066], ["N", 0.3343, 0.0004, 0.6061], ["N", 0.1668, 0.1622, 0.6046], ["N", 0.3318, 0.5024, 0.6051], ["N", 0.4979, 0.834, 0.6057], ["N", 0.4982, 0.3337, 0.6059], ["N", 0.6635, 0.6691, 0.6054], ["N", 0.8364, 0.001, 0.6063], ["N", 0.6671, 0.1685, 0.6063], ["N", 0.8303, 0.4998, 0.6058], ["N", 0.0002, 0.8313, 0.6074], ["N", 0.0006, 0.334, 0.6062], ["Ga", 0.1661, 0.6658, 0.5633], ["Ga", 0.3335, 0.0001, 0.563], ["Ga", 0.1667, 0.1653, 0.5622], ["Ga", 0.3336, 0.5011, 0.5624], ["Ga", 0.4995, 0.8334, 0.5628], ["Ga", 0.4997, 0.3332, 0.5628], ["Ga", 0.6663, 0.6672, 0.5626], ["Ga", 0.8342, 0.0001, 0.563], ["Ga", 0.6664, 0.167, 0.5629], ["Ga", 0.8329, 0.5, 0.5629], ["Ga", 0.0003, 0.8332, 0.5635], ["Ga", 0.0, 0.3339, 0.5628], ["N", 0.0, 0.5, 0.5486], ["N", 0.1667, 0.8333, 0.5486], ["N", 0.0, 0.0, 0.5486], ["N", 0.1667, 0.3333, 0.5486], ["N", 0.3333, 0.6667, 0.5486], ["N", 0.3333, 0.1667, 0.5486], ["N", 0.5, 0.5, 0.5486], ["N", 0.6667, 0.8333, 0.5486], ["N", 0.5, 0.0, 0.5486], ["N", 0.6667, 0.3333, 0.5486], ["N", 0.8333, 0.6667, 0.5486], ["N", 0.8333, 0.1667, 0.5486], ["Ga", 0.0, 0.5, 0.5053], ["Ga", 0.1667, 0.8333, 0.5053], ["Ga", 0.0, 0.0, 0.5053], ["Ga", 0.1667, 0.3333, 0.5053], ["Ga", 0.3333, 0.6667, 0.5053], ["Ga", 0.3333, 0.1667, 0.5053], ["Ga", 0.5, 0.5, 0.5053], ["Ga", 0.6667, 0.8333, 0.5053], ["Ga", 0.5, 0.0, 0.5053], ["Ga", 0.6667, 0.3333, 0.5053], ["Ga", 0.8333, 0.6667, 0.5053], ["Ga", 0.8333, 0.1667, 0.5053], ["N", 0.1667, 0.6667, 0.4912], ["N", 0.3333, 1.0, 0.4912], ["N", 0.1667, 0.1667, 0.4912], ["N", 0.3333, 0.5, 0.4912], ["N", 0.5, 0.8333, 0.4912], ["N", 0.5, 0.3333, 0.4912], ["N", 0.6667, 0.6667, 0.4912], ["N", 0.8333, 1.0, 0.4912], ["N", 0.6667, 0.1667, 0.4912], ["N", 0.8333, 0.5, 0.4912], ["N", 0.0, 0.8333, 0.4912], ["N", 1.0, 0.3333, 0.4912], ["Ga", 0.1667, 0.6667, 0.4479], ["Ga", 0.3333, 1.0, 0.4479], ["Ga", 0.1667, 0.1667, 0.4479], ["Ga", 0.3333, 0.5, 0.4479], ["Ga", 0.5, 0.8333, 0.4479], ["Ga", 0.5, 0.3333, 0.4479], ["Ga", 0.6667, 0.6667, 0.4479], ["Ga", 0.8333, 1.0, 0.4479], ["Ga", 0.6667, 0.1667, 0.4479], ["Ga", 0.8333, 0.5, 0.4479], ["Ga", 0.0, 0.8333, 0.4479], ["Ga", 1.0, 0.3333, 0.4479], ["N", 0.0, 0.5, 0.4338], ["N", 0.1667, 0.8333, 0.4338], ["N", 0.0, 0.0, 0.4338], ["N", 0.1667, 0.3333, 0.4338], ["N", 0.3333, 0.6667, 0.4338], ["N", 0.3333, 0.1667, 0.4338], ["N", 0.5, 0.5, 0.4338], ["N", 0.6667, 0.8333, 0.4338], ["N", 0.5, 0.0, 0.4338], ["N", 0.6667, 0.3333, 0.4338], ["N", 0.8333, 0.6667, 0.4338], ["N", 0.8333, 0.1667, 0.4338], ["Ga", 0.0, 0.5, 0.3905], ["Ga", 0.1667, 0.8333, 0.3905], ["Ga", 0.0, 0.0, 0.3905], ["Ga", 0.1667, 0.3333, 0.3905], ["Ga", 0.3333, 0.6667, 0.3905], ["Ga", 0.3333, 0.1667, 0.3905], ["Ga", 0.5, 0.5, 0.3905], ["Ga", 0.6667, 0.8333, 0.3905], ["Ga", 0.5, 0.0, 0.3905], ["Ga", 0.6667, 0.3333, 0.3905], ["Ga", 0.8333, 0.6667, 0.3905], ["Ga", 0.8333, 0.1667, 0.3905], ["N", 0.1667, 0.6667, 0.3764], ["N", 0.3333, 1.0, 0.3764], ["N", 0.1667, 0.1667, 0.3764], ["N", 0.3333, 0.5, 0.3764], ["N", 0.5, 0.8333, 0.3764], ["N", 0.5, 0.3333, 0.3764], ["N", 0.6667, 0.6667, 0.3764], ["N", 0.8333, 1.0, 0.3764], ["N", 0.6667, 0.1667, 0.3764], ["N", 0.8333, 0.5, 0.3764], ["N", 0.0, 0.8333, 0.3764], ["N", 1.0, 0.3333, 0.3764], ["H", 0.3333, 1.0, 0.3538], ["H", 0.1667, 0.1667, 0.3538], ["H", 0.3333, 0.5, 0.3538], ["H", 0.5, 0.8333, 0.3538], ["H", 0.6667, 0.6667, 0.3538], ["H", 0.6667, 0.1667, 0.3538], ["H", 0.8333, 0.5, 0.3538], ["H", 0.0, 0.8333, 0.3538], ["H", 1.0, 0.3333, 0.3538], ["Ga", 0.0043, 0.5018, 0.0028], ["Ga", 0.1567, 0.8278, 0.9963], ["Ga", 0.0022, 0.0039, 0.001], ["Ga", 0.1661, 0.3302, 0.0035], ["Ga", 0.3285, 0.6593, 0.9993], ["Ga", 0.3323, 0.1654, 0.9999], ["Ga", 0.5009, 0.5009, 0.0004], ["Ga", 0.6662, 0.8307, 0.0009], ["Ga", 0.4981, 0.0042, 0.9989], ["Ga", 0.6754, 0.3308, 0.9973], ["Ga", 0.8437, 0.6716, 0.0014], ["Ga", 0.8305, 0.1628, 0.9985], ["N", 0.1694, 0.671, 0.0142], ["N", 0.3304, 0.9982, 0.0137], ["N", 0.1686, 0.1661, 0.0155], ["N", 0.3339, 0.4979, 0.0155], ["N", 0.497, 0.832, 0.0117], ["N", 0.5061, 0.3333, 0.0115], ["N", 0.6713, 0.6661, 0.0142], ["N", 0.8326, 0.9995, 0.0141], ["N", 0.6678, 0.1653, 0.0139], ["N", 0.8334, 0.4977, 0.0146], ["N", 0.0044, 0.843, 0.0157], ["N", 0.9962, 0.3294, 0.0145], ["Ga", 0.1678, 0.669, 0.0571], ["Ga", 0.3323, 0.9991, 0.0565], ["Ga", 0.167, 0.1658, 0.0581], ["Ga", 0.3336, 0.5003, 0.058], ["Ga", 0.499, 0.8335, 0.0564], ["Ga", 0.5014, 0.333, 0.0562], ["Ga", 0.6678, 0.6666, 0.0574], ["Ga", 0.8337, 0.0005, 0.0572], ["Ga", 0.6669, 0.1668, 0.0569], ["Ga", 0.8324, 0.499, 0.0575], ["Ga", 0.0019, 0.8352, 0.0578], ["Ga", 0.9984, 0.3321, 0.0576], ["N", 0.0, 0.5, 0.0715], ["N", 0.1667, 0.8333, 0.0715], ["N", 0.0, 0.0, 0.0715], ["N", 0.1667, 0.3333, 0.0715], ["N", 0.3333, 0.6667, 0.0715], ["N", 0.3333, 0.1667, 0.0715], ["N", 0.5, 0.5, 0.0715], ["N", 0.6667, 0.8333, 0.0715], ["N", 0.5, 0.0, 0.0715], ["N", 0.6667, 0.3333, 0.0715], ["N", 0.8333, 0.6667, 0.0715], ["N", 0.8333, 0.1667, 0.0715], ["Ga", 0.0, 0.5, 0.1148], ["Ga", 0.1667, 0.8333, 0.1148], ["Ga", 0.0, 0.0, 0.1148], ["Ga", 0.1667, 0.3333, 0.1148], ["Ga", 0.3333, 0.6667, 0.1148], ["Ga", 0.3333, 0.1667, 0.1148], ["Ga", 0.5, 0.5, 0.1148], ["Ga", 0.6667, 0.8333, 0.1148], ["Ga", 0.5, 0.0, 0.1148], ["Ga", 0.6667, 0.3333, 0.1148], ["Ga", 0.8333, 0.6667, 0.1148], ["Ga", 0.8333, 0.1667, 0.1148], ["N", 0.1667, 0.6667, 0.1289], ["N", 0.3333, 1.0, 0.1289], ["N", 0.1667, 0.1667, 0.1289], ["N", 0.3333, 0.5, 0.1289], ["N", 0.5, 0.8333, 0.1289], ["N", 0.5, 0.3333, 0.1289], ["N", 0.6667, 0.6667, 0.1289], ["N", 0.8333, 1.0, 0.1289], ["N", 0.6667, 0.1667, 0.1289], ["N", 0.8333, 0.5, 0.1289], ["N", 0.0, 0.8333, 0.1289], ["N", 1.0, 0.3333, 0.1289], ["Ga", 0.1667, 0.6667, 0.1722], ["Ga", 0.3333, 1.0, 0.1722], ["Ga", 0.1667, 0.1667, 0.1722], ["Ga", 0.3333, 0.5, 0.1722], ["Ga", 0.5, 0.8333, 0.1722], ["Ga", 0.5, 0.3333, 0.1722], ["Ga", 0.6667, 0.6667, 0.1722], ["Ga", 0.8333, 1.0, 0.1722], ["Ga", 0.6667, 0.1667, 0.1722], ["Ga", 0.8333, 0.5, 0.1722], ["Ga", 0.0, 0.8333, 0.1722], ["Ga", 1.0, 0.3333, 0.1722], ["N", 0.0, 0.5, 0.1863], ["N", 0.1667, 0.8333, 0.1863], ["N", 0.0, 0.0, 0.1863], ["N", 0.1667, 0.3333, 0.1863], ["N", 0.3333, 0.6667, 0.1863], ["N", 0.3333, 0.1667, 0.1863], ["N", 0.5, 0.5, 0.1863], ["N", 0.6667, 0.8333, 0.1863], ["N", 0.5, 0.0, 0.1863], ["N", 0.6667, 0.3333, 0.1863], ["N", 0.8333, 0.6667, 0.1863], ["N", 0.8333, 0.1667, 0.1863], ["Ga", 0.0, 0.5, 0.2296], ["Ga", 0.1667, 0.8333, 0.2296], ["Ga", 0.0, 0.0, 0.2296], ["Ga", 0.1667, 0.3333, 0.2296], ["Ga", 0.3333, 0.6667, 0.2296], ["Ga", 0.3333, 0.1667, 0.2296], ["Ga", 0.5, 0.5, 0.2296], ["Ga", 0.6667, 0.8333, 0.2296], ["Ga", 0.5, 0.0, 0.2296], ["Ga", 0.6667, 0.3333, 0.2296], ["Ga", 0.8333, 0.6667, 0.2296], ["Ga", 0.8333, 0.1667, 0.2296], ["N", 0.1667, 0.6667, 0.2437], ["N", 0.3333, 1.0, 0.2437], ["N", 0.1667, 0.1667, 0.2437], ["N", 0.3333, 0.5, 0.2437], ["N", 0.5, 0.8333, 0.2437], ["N", 0.5, 0.3333, 0.2437], ["N", 0.6667, 0.6667, 0.2437], ["N", 0.8333, 1.0, 0.2437], ["N", 0.6667, 0.1667, 0.2437], ["N", 0.8333, 0.5, 0.2437], ["N", 0.0, 0.8333, 0.2437], ["N", 1.0, 0.3333, 0.2437], ["H", 0.3333, 1.0, 0.2663], ["H", 0.1667, 0.1667, 0.2663], ["H", 0.3333, 0.5, 0.2663], ["H", 0.5, 0.8333, 0.2663], ["H", 0.6667, 0.6667, 0.2663], ["H", 0.6667, 0.1667, 0.2663], ["H", 0.8333, 0.5, 0.2663], ["H", 0.0, 0.8333, 0.2663], ["H", 1.0, 0.3333, 0.2663], ["O", 0.5004, 0.6961, 0.9067], ["O", 0.7899, 0.2243, 0.8796], ["O", 0.4079, 0.5015, 0.7473], ["Ta", 0.7785, 0.7634, 0.8313], ["Ti", 0.3006, 0.8114, 0.69], ["Ti", 0.4164, 0.5968, 0.689], ["O", 0.784, 0.902, 0.8579], ["O", 0.5879, 0.629, 0.838], ["Ta", 0.8516, 0.0987, 0.8645], ["Ta", 0.6123, 0.6374, 0.9317], ["O", 0.8518, 0.1005, 0.7726], ["O", 0.8042, 0.1214, 0.8263], ["O", 0.9707, 0.6985, 0.9703], ["O", 0.5713, 0.4879, 0.9031], ["O", 0.4862, 0.5017, 0.6596], ["O", 0.787, 0.6266, 0.8021], ["O", 0.9883, 0.0899, 0.9074], ["O", 0.3479, 0.6793, 0.6614], ["O", 0.2508, 0.0883, 0.9085], ["Ta", 0.7923, 0.9239, 0.755], ["Ta", 0.1935, 0.5673, 0.8246], ["O", 0.136, 0.8929, 0.7643], ["O", 0.3782, 0.9982, 0.7076], ["Ta", 0.9855, 0.192, 0.8048], ["Ta", 0.4082, 0.678, 0.7593], ["Ta", 0.6862, 0.0225, 0.6824], ["O", 0.2297, 0.8861, 0.9577], ["O", 0.1987, 0.5784, 0.9045], ["O", 0.9571, 0.5897, 0.7592], ["O", 0.024, 0.5032, 0.9616], ["O", 0.7354, 0.5795, 0.9502], ["O", 0.0292, 0.1814, 0.8479], ["Ta", 0.9067, 0.5692, 0.8711], ["Ta", 0.3621, 0.7311, 0.8926], ["Ta", 0.4254, 0.4503, 0.8328], ["O", 0.6475, 0.3341, 0.6619], ["O", 0.3464, 0.1659, 0.7684], ["O", 0.5181, 0.0139, 0.6619], ["Ta", 0.1421, 0.1737, 0.6843], ["Ta", 0.1637, 0.1697, 0.9303], ["O", 0.7269, 0.0237, 0.9085], ["O", 0.7495, 0.3425, 0.9576], ["O", 0.4988, 0.322, 0.7108], ["O", 0.7837, 0.6472, 0.6591], ["O", 0.9492, 0.4693, 0.6607], ["O", 0.0589, 0.3863, 0.8076], ["O", 0.5955, 0.7984, 0.7648], ["O", 0.3541, 0.6099, 0.7991], ["O", 0.79, 0.7395, 0.7473], ["Ta", 0.79, 0.588, 0.7629], ["O", 0.7284, 0.9712, 0.7187], ["O", 0.6212, 0.4128, 0.7612], ["O", 0.2101, 0.8304, 0.6599], ["O", 0.1367, 0.2979, 0.9633], ["O", 0.4875, 0.5335, 0.961], ["O", 0.681, 0.8186, 0.9601], ["Ta", 0.108, 0.3764, 0.7316], ["O", 0.0393, 0.5431, 0.8534], ["O", 0.7873, 0.7985, 0.9146], ["O", 0.1618, 0.7329, 0.7159], ["O", 0.9779, 0.9898, 0.7391], ["O", 0.7257, 0.4371, 0.8543], ["O", 0.0872, 0.0904, 0.7991], ["O", 0.2378, 0.1841, 0.7223], ["Ta", 0.7593, 0.217, 0.9229], ["O", 0.8008, 0.1177, 0.9577], ["O", 0.7787, 0.5033, 0.7092], ["O", 0.553, 0.1915, 0.9086], ["Ti", 0.6484, 0.5356, 0.6832], ["O", 0.0292, 0.0158, 0.6619], ["O", 0.7821, 0.4282, 0.9055], ["O", 0.3424, 0.1591, 0.6615], ["O", 0.372, 0.8947, 0.9068], ["O", 0.4445, 0.3171, 0.8564], ["Ta", 0.4341, 0.345, 0.7517], ["O", 0.4118, 0.3869, 0.7956], ["O", 0.8273, 0.1687, 0.6609], ["O", 0.352, 0.8151, 0.7636], ["O", 0.4142, 0.7313, 0.7139], ["O", 0.3309, 0.7194, 0.8526], ["O", 0.0179, 0.2082, 0.7041], ["O", 0.2708, 0.4522, 0.8463], ["Ta", 0.1456, 0.0698, 0.7612], ["O", 0.2521, 0.4472, 0.7028], ["O", 0.9897, 0.6547, 0.9087], ["O", 0.1498, 0.6769, 0.8011], ["O", 0.2855, 0.5962, 0.9606], ["Ta", 0.5879, 0.3485, 0.8841], ["O", 0.6672, 0.1882, 0.7025], ["O", 0.0009, 0.0174, 0.9589], ["Ta", 0.1501, 0.4501, 0.9377], ["Ta", 0.4801, 0.1671, 0.6887], ["O", 0.9042, 0.7242, 0.8546], ["O", 0.9545, 0.3317, 0.9226], ["Ta", 0.8889, 0.5487, 0.9425], ["O", 0.1187, 0.2685, 0.7627], ["O", 0.1956, 0.3093, 0.6559], ["O", 0.9405, 0.3793, 0.7218], ["O", 0.5108, 0.0636, 0.9595], ["O", 0.1854, 0.5545, 0.7506], ["O", 0.665, 0.8746, 0.6595], ["O", 0.8188, 0.8762, 0.7986], ["Ta", 0.3574, 0.0245, 0.9341], ["Ta", 0.1548, 0.7332, 0.759], ["O", 0.5918, 0.633, 0.7042], ["Ta", 0.8299, 0.9645, 0.9338], ["Ta", 0.8248, 0.3805, 0.6916], ["O", 0.3097, 0.1646, 0.959], ["O", 0.2292, 0.3476, 0.9142]]}, "definitions": "The barrier for holes is the channel's valence edge less the insulator's, and that for electrons is the insulator's conduction edge less the channel's. By our own rule, the glass's valence edge passes over one filled level for every 20 anions, which in oxides usually puts it 0.2 to 0.7 eV under the highest, and with nitrogen can put it further. Its conduction edge passes over up to as many empty levels that are spread over fewer than ten atoms.", "run_times": ["r²SCAN and HSE06 on the channel's crystal (4 atoms): 11 s on 16 vCPUs (Intel Xeon).", "melt, quench and vibrations of the glass with PET-MAD, 6 runs (100 atoms): 1,506 to 2,053 s each on 4 vCPUs (AMD EPYC).", "r²SCAN relaxation of the glass in the DFT code, 6 runs (100 atoms): 267 to 587 s each on 16 vCPUs (AMD EPYC, Intel Xeon).", "levels of the glass in the DFT code, once with HSE06 and twice with dielectric-dependent PBE0, 6 runs (100 atoms): 223 to 721 s each on 16 vCPUs (AMD EPYC, Intel Xeon).", "melt and quench of the insulator on the channel with PET-MAD, 10 runs (277 atoms): 678 to 1,717 s each on 16 vCPUs (AMD EPYC, Intel Xeon).", "r²SCAN relaxation of the stack in the DFT code, 10 runs (367 atoms): 344 to 980 s each on 16 vCPUs (AMD EPYC, Intel Xeon)."]}